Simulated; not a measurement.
{"formula": "KCr2F12", "space_group": "P-1", "property": "relaxed structure and formation energy", "method": {"name": "r²SCAN+U+rVV10 (U = 1 eV on Cr)", "program": "dft", "known_error": "On oxides and halides with a U in our tests, it missed measured formation enthalpies by 0.03 eV per atom and volumes by 2% on average; but in 131 F-rich crystals, r²SCAN+rVV10, mostly without a U, made every volume smaller than the measured one, by 6% on average. Its competing phases and elements may have used any of our builds. Put on one zero, their energies agreed within 0.13 meV per atom in nine of ten, but about one magnetic run in fifty ended in another state."}, "notes": ["The hull is built from a list of measured and predicted phases of these elements, in the same method. Most of those were relaxed by a learned potential and then loosely by DFT, which in a few left the potential's cell as it was.", "The energies of the metals with a U, and of O₂, F₂ and Cl₂, each have a shift that is fitted to measured formation enthalpies.", "In our tests on fluorides of Cr and Co, the method favoured the metal's higher valence by about 0.2 eV per metal atom, which bears on the energy above the hull.", "The states at the Fermi level are averaged over about 0.1 eV.", "A label such as F1 counts that element's sites, in the structure's order.", "The formation energy is relative to bcc K, Cr's fitted energy and F₂'s fitted energy.", "r²SCAN+U+rVV10 can choose the wrong magnetic order, or give one to a crystal that really has none."], "caution": "Some of these results are doubtful; see the notes after them.", "structure": {"cell": {"a": 4.725, "b": 4.742, "c": 8.744, "alpha": 101.6, "beta": 91.94, "gamma": 97.87}, "sites": [["K", "1a", 0, 0, 0], ["Cr", "2i", 0.3924, 0.3118, 0.7228], ["F", "2i", 0.1243, 0.4624, 0.8377], ["F", "2i", 0.1763, 0.9745, 0.6912], ["F", "2i", 0.2412, 0.386, 0.5577], ["F", "2i", 0.3349, 0.8336, 0.3772], ["F", "2i", 0.3943, 0.3492, 0.2275], ["F", "2i", 0.4662, 0.7731, 0.1031]], "relaxed_in": "r²SCAN+U+rVV10 (U = 1 eV on Cr)", "before_relaxation": {"source": "a guess, made by putting other elements into another crystal's structure, and relaxing or resizing it with learned potentials", "space_group": "P1", "cell": {"a": 5.615, "b": 5.96, "c": 9.884, "alpha": 74.11, "beta": 89.11, "gamma": 62.15}, "sites": [["K", "1a", 0, 0, 0], ["Cr", "1a", 0.2536, 0.5199, 0.751], ["Cr", "1a", 0.756, 0.473, 0.262], ["F", "1a", 0.103, 0.2618, 0.2772], ["F", "1a", 0.1861, 0.3374, 0.6631], ["F", "1a", 0.2451, 0.3053, 0.9152], ["F", "1a", 0.2665, 0.7269, 0.594], ["F", "1a", 0.3247, 0.6952, 0.8492], ["F", "1a", 0.4026, 0.6896, 0.2331], ["F", "1a", 0.6065, 0.3049, 0.7696], ["F", "1a", 0.6998, 0.2917, 0.1625], ["F", "1a", 0.7283, 0.2715, 0.4166], ["F", "1a", 0.7799, 0.6805, 0.0997], ["F", "1a", 0.8081, 0.6617, 0.3513], ["F", "1a", 0.909, 0.7302, 0.7469]]}}, "values": {"formation_energy_eV_per_atom": -2.321, "energy_above_hull_meV_per_atom": 12, "band_gap_eV": 0.0, "states_at_fermi_level_per_eV_per_atom": 0.49, "unenhanced_sommerfeld_coefficient_mJ_per_K2_per_mol_of_atoms": 1.16, "density_g_per_cm3": 3.25, "volume_Å3_per_atom": 12.65, "magnetic_order": "ferromagnetic", "kind_of_order_is_decided_in_this_method": false, "net_moment_μB_per_formula_unit": 1.0, "dimensions_of_bonding": 2, "is_polar": false, "nearest_neighbours_Å": {"Cr–F": 1.71, "K–F": 2.78}, "neighbours": {"K": "12 F at 2.78 to 2.85 Å [KF₁₂ cuboctahedron]", "Cr": "6 F at 1.71 to 1.78 Å [CrF₆ octahedron, angles 87 to 93°]", "F1 and F6": "1 Cr at 1.78 Å and 2 K at 2.78 to 2.85 Å", "F2 and F5": "1 Cr at 1.74 Å and 1 K at 2.78 to 2.84 Å", "F3 and F4": "1 Cr at 1.71 to 1.73 Å"}, "shortest_distances_of_other_pairs_Å": {"K–Cr": 3.53}, "lowest_mixture_of_other_formulas": [{"formula": "KCrF6", "space_group": "R-3", "share_of_atoms": 0.533, "formation_energy_eV_per_atom": -2.614, "structure_is_from": "the Materials Project"}, {"formula": "CrF6", "space_group": "R-3", "share_of_atoms": 0.467, "formation_energy_eV_per_atom": -2.011, "structure_is_from": "the Materials Project"}], "energy_above_that_mixture_meV_per_atom": 12}, "notes_on_the_results": {"notes": ["DFT reaches this structure both by itself and after a learned potential has taken the relaxation's first steps. No distortion of lower symmetry was looked for, except any that an order of spins or orbitals brings, so the crystal may be unstable against one.", "The crystal's relaxation began in space group P1 with 15 atoms in the primitive cell, and ended within 0.03 Å of the higher symmetry of space group P-1.", "The strongest bonds, judged by their lengths, form layers, and the shortest contact between those is F–F at 2.70 Å.", "No other structure of this formula was found to lie lower.", "The magnetic order is undecided, since the lowest states are too close to rank with confidence.", "Occupations of the d shells' natural orbitals, out of 1 for each spin, with U = 1 eV on Cr: Cr, majority 0.70, 0.42, 0.41, 0.37, 0.36 and minority 0.39 × 2, 0.32 × 2, 0.27.", "The electrons with a U may settle in several states, and this is the lowest that a search found in this cell.", "Its Fermi level lies about 0.2 eV above a gap of about 1.4 eV, with 1 electron between them for every 15 atoms.", "The crystal comes out as a metal with its U, which suits insulators: a U favours moments, and an order of charges or orbitals that would open a gap can be missed."]}, "run_times": {"relaxation_and_ground_state": ["The learned potential PET-OMat, first guess at the structure, which DFT may not use (15 atoms): 12 s on 4 vCPUs (AMD EPYC).", "r²SCAN+U+rVV10 single point, 37 runs: from 7 s (15 atoms, 168 k-points, light settings) to 8.5 min (30 atoms, 54 k-points, spin-polarised, light settings) on 16 vCPUs, summing to 42 min.", "r²SCAN+U+rVV10 single point, 2 runs (15 atoms, 32 k-points, spin-polarised, light settings): 12 to 30 s each on 4 vCPUs (AMD EPYC).", "r²SCAN+U+rVV10 search for the lowest filling of the orbitals, 3 runs (15 atoms, spin-polarised, light settings): from 30 s (18 k-points) to 23 min (12 k-points) on 4 vCPUs (AMD EPYC), summing to 32 min.", "r²SCAN+U+rVV10 relaxation, 8 runs (spin-polarised): from 94 s (15 atoms, 96 k-points, 2 steps) to 24 min (15 atoms, 216 k-points, 23 steps) on 16 vCPUs (Intel Xeon), summing to 66 min.", "r²SCAN+U+rVV10 single point (15 atoms, 32 k-points, spin-polarised): 94 s on 16 vCPUs (Intel Xeon).", "r²SCAN+U+rVV10 single point with band energies, 2 runs (15 atoms, 528 k-points, spin-polarised): 58 s (bands at 82 k-points) and 2.0 min (bands at 622 k-points) on 16 vCPUs (Intel Xeon).", "Together these used 32 vCPU-hours."]}}